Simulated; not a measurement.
{"formula": "Cu2CdGeSe4", "space_group": "I-42m", "property": "point defect", "of": {"defect": "Sb on Ge's site"}, "method": {"name": "HSE06 supercell at one k-point, with the atoms held where r²SCAN left them after a search in PBEsol, and corrected for its size", "program": "VASP 6.6.1, with our DFT code for the band gap and the permittivities, our DFT code for the step to the valence-band top, and pydefect 0.10.1 for the correction", "known_error": "Twenty donors' levels were 0.13 eV from measured ones on average, but the eight deeper than 0.1 eV were 0.3 off and the worst 1.2. Any check of this hybrid's levels against measurement, here or in the notes, used r²SCAN's step from the supercell's highest filled level to the valence-band top. None was repeated with the hybrid's own step, which is used here. That step is calculated in our DFT code, and is taken to be the same in VASP."}, "notes": ["Only the nearest neighbours are listed, so longer bonds may be left out.", "The remaining notes are on the crystal's structure and ground state.", "r²SCAN puts Cu's and Ag's filled d levels too high, so such a compound's gap is typically 0.6 to 1.1 eV too narrow, and can close."], "caution": "Some of these results are doubtful; see the notes after them.", "values": {"host_band_gap_eV": 0.85, "stable_charges": [1, 0], "transition_levels": [{"charges": "+1/0", "above_valence_band_eV": 0.71, "below_conduction_band_eV": 0.14}]}, "structure": {"cell": {"a": 5.773, "c": 11.081}, "sites": [["Cu", "4d", 0, 0.5, 0.25], ["Cd", "2a", 0, 0, 0], ["Ge", "2b", 0, 0, 0.5], ["Se", "8i", 0.2307, 0.2307, 0.3648]], "relaxed_in": "r²SCAN", "starting_structure": "a calculated one from the Materials Project"}, "ground_state": {"method": "r²SCAN", "program": "our DFT code", "energy_above_hull_meV_per_atom": 3, "magnetic_order": "none"}, "notes_on_the_results": {"notes": ["Charges from +1 to −1 were calculated, in a supercell of 48 atoms whose images lie 10.7 Å apart. There, at one mean-value k-point, away from Γ, VASP relaxed ten defect structures with PBEsol, and then, with r²SCAN, the best at each charge that the defect held. A relaxation stops, often at its first step in the second functional, once it is predicted to gain under 4 meV more in the first or 8 meV in the second, and that gain is counted. One that runs out of steps may have up to 50 meV left. The size correction (after Kumagai and Oba) uses a static permittivity of 13.2 to 13.5 by axis, from our DFT code's perturbation theory with r²SCAN. That functional gives this crystal a direct gap of only 0.16 eV, so the permittivity is a rough one, from a coarse k-mesh that avoids the points of high symmetry.", "VASP then ran HSE06 on three of the defect's structures and on the perfect cell, with the atoms held. Those are the states that were stable in r²SCAN or might become so, and the hybrid hasn't tested any other charge. The valence-band top is the perfect cell's highest level, moved by HSE06's own step from its k-point to the true top, and the gap of 0.8 eV is HSE06's by our DFT code. The step from the perfect cell's highest filled level to the valence-band top is 0.19 eV, by two HSE06 runs in our DFT code on r²SCAN's structures: the perfect supercell at its one k-point, and the crystal's own cell on a k-mesh. Having only one k-point shifts that level, usually downwards through the exact exchange, and counting the step from it cancels that error.", "As the Fermi level rises through the gap, the defect's charge goes from +1 to 0. (+1/0) lies 0.71 eV above the valence-band top and 0.14 eV below the conduction-band bottom. No negative state was found to be stable in the gap (though the crossing (0/−1) lies only 0.26 eV inside the conduction band).", "Counting from the valence-band top, the study from r²SCAN's energies, in the same gap, has (+1/0) at 0.71 eV.", "At a charge of +1, it has 4 Se at 2.59 Å, where Ge had 4 Se at 2.41 Å. At a charge of 0, with one unpaired electron and 74% of the atoms' spin on four Se and one Sb, it has 4 Se at 2.67 Å, where Ge had 4 Se at 2.41 Å.", "Not every starting structure settled in the search for a distortion that traps an electron at a charge of +1, so a lower state at a charge of 0 may have been missed.", "The remaining notes are on the crystal's structure and ground state.", "An estimate puts this formula's other structure higher. It rests on a stored DFT result in our DFT code's r²SCAN+rVV10, shifted by a fit to the scale of our DFT code's r²SCAN. Only the shift depends on a structure that a learned potential relaxed."]}, "run_times": {"this_property": ["Our DFT code, r²SCAN single point (8 atoms, 75 k-points): 8 s on 4 vCPUs (AMD EPYC).", "Our DFT code, HSE06 single point with band energies, 2 runs (8 atoms, 75 k-points): 41 s (bands at 1 k-point) and 57 s (bands at 3 k-points) on 16 vCPUs (AMD EPYC).", "Our DFT code, HSE06 single point (8 atoms, 75 k-points): 34 s on 16 vCPUs (AMD EPYC).", "Our DFT code, r²SCAN single point with band energies (8 atoms, 5×5×5 k-mesh, bands at 4 k-points): 15 s on 4 vCPUs (AMD EPYC).", "Our DFT code, r²SCAN DFPT permittivity and Born charges with their ground state (8 atoms, 75 k-points): 18 min on 4 vCPUs (AMD EPYC).", "Our DFT code, r²SCAN DFPT Γ-point phonons with their ground state (8 atoms, 75 k-points): 13 min on 16 vCPUs (AMD EPYC).", "pydefect, finite-size charge corrections, 12 runs: 2 s each on 4 vCPUs, summing to 24 s.", "Our DFT code, HSE06 single point of the perfect supercell for the step to the valence-band top (48 atoms, 1 k-point): 25 s on 16 vCPUs (Intel Xeon).", "Our DFT code, HSE06 single point with band edges for the step to the valence-band top (8 atoms, 125 k-points): 22 s on 16 vCPUs (Intel Xeon).", "Its runs, timed or not, include those on the perfect crystal, and the semilocal search for the defect's structures."]}}